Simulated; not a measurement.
{"series": "Capture at the levels of W_Hf–v_Zr in Hf₀.₅Zr₀.₅O₂ in hafnia's polar orthorhombic form, with Hf and Zr in alternate (001) planes", "what_changes": "the charge", "about": "These values are gathered from the members' own records, and the series may have further members that aren't given here. A pair of members is compared in the methods that have both. The methods disagree on it if two put it in opposite orders, each by more than any stated margin, and it's otherwise too close to tell if one is within that margin. Signs are counted likewise. A percentage is null where the mean size is within the margin. Agreement between methods doesn't show that they're right.", "quantities": [{"quantity": "the level above the valence band, in eV", "methods_and_checks": ["DFT, in supercells of 120 to 224 sites, with the screened hybrid HSE06, r²SCAN with 1/ε∞ of exact exchange (DD-r²SCAN), the middle-range hybrid HISS and plain r²SCAN. Each has its own band edges and its own curves, along the line between the two charges' minima. A small v is a vacancy. HSE06's levels passed their lab check, missing 55 measured ones, mostly in Si, Ge and GaN, by 0.13 eV on average (10% of the gap), while HISS's and r²SCAN's failed it. HSE06's differences within a host missed by 0.14 eV, nearly their own mean size, its only three in oxides were about 0.4 eV too shallow, and no gate oxide or silicon nitride was checked."], "members": [{"member": "(+1/0)", "HSE06": 1.56, "DD-r²SCAN": 1.89, "HISS": 2.07, "r²SCAN": 0.78}, {"member": "(-2/-3)", "HSE06": 3.71, "DD-r²SCAN": 3.98, "HISS": 4.08, "r²SCAN": 3.06}], "agreement": {"margin": 0.03, "all methods": {"on_each_member's_sign": {"disagree": 0}, "on_each_pair's_order": {"disagree": 0}}, "DD-r²SCAN against HSE06": {"on_each_member's_sign": {"disagree": 0}, "on_each_pair's_order": {"disagree": 0}, "mean_absolute_difference_as_percent_of_the_mean_size": 11.4, "mean_absolute_difference_in_changes_between_members_as_percent_of_their_mean_size": 2.8}, "HISS against HSE06": {"on_each_member's_sign": {"disagree": 0}, "on_each_pair's_order": {"disagree": 0}, "mean_difference": 0.44, "mean_absolute_difference_as_percent_of_the_mean_size": 16.7, "mean_absolute_difference_in_changes_between_members_as_percent_of_their_mean_size": 6.5}, "r²SCAN against HSE06": {"on_each_member's_sign": {"disagree": 0}, "on_each_pair's_order": {"disagree": 0}, "mean_difference": -0.715, "mean_absolute_difference_as_percent_of_the_mean_size": 27.1, "mean_absolute_difference_in_changes_between_members_as_percent_of_their_mean_size": 6.0}}}, {"quantity": "the mean of the two charges' relaxation energies, in eV", "methods_and_checks": ["DFT, in supercells of 120 to 224 sites, with the screened hybrid HSE06, r²SCAN with 1/ε∞ of exact exchange (DD-r²SCAN), the middle-range hybrid HISS and plain r²SCAN. Each has its own band edges and its own curves, along the line between the two charges' minima. A small v is a vacancy. These missed their lab check: 20 in HSE06, mostly in GaN, were too large by 0.17 eV on average (53% of their mean), as an offset and not a factor, though changes within a host were good to 28%."], "members": [{"member": "(+1/0)", "note": "r²SCAN's rests on an extended curve.", "HSE06": 1.55, "DD-r²SCAN": 1.59, "HISS": 1.68, "r²SCAN": 1.27}, {"member": "(-2/-3)", "HSE06": 1.11, "DD-r²SCAN": 1.15, "HISS": 1.21, "r²SCAN": 0.98}], "agreement": {"margin": 0.03, "all methods": {"on_each_member's_sign": {"disagree": 0}, "on_each_pair's_order": {"disagree": 0}}, "DD-r²SCAN against HSE06": {"on_each_member's_sign": {"disagree": 0}, "on_each_pair's_order": {"disagree": 0}, "mean_difference": 0.04, "mean_absolute_difference_in_changes_between_members_as_percent_of_their_mean_size": 0.0}, "HISS against HSE06": {"on_each_member's_sign": {"disagree": 0}, "on_each_pair's_order": {"disagree": 0}, "mean_difference": 0.115, "mean_absolute_difference_as_percent_of_the_mean_size": 8.6, "mean_absolute_difference_in_changes_between_members_as_percent_of_their_mean_size": 6.8}, "r²SCAN against HSE06": {"on_each_member's_sign": {"disagree": 0}, "on_each_pair's_order": {"disagree": 0}, "mean_difference": -0.205, "mean_absolute_difference_as_percent_of_the_mean_size": 15.4, "mean_absolute_difference_in_changes_between_members_as_percent_of_their_mean_size": 34.1}}}, {"quantity": "the classical barrier to capturing an electron, in eV, where the level is in the gap and the curves give one under 2.5", "methods_and_checks": ["DFT, in supercells of 120 to 224 sites, with the screened hybrid HSE06, r²SCAN with 1/ε∞ of exact exchange (DD-r²SCAN), the middle-range hybrid HISS and plain r²SCAN. Each has its own band edges and its own curves, along the line between the two charges' minima. A small v is a vacancy. These missed their lab check: half of 16 in HSE06 were 0.12 to 2.3 eV where the measured activation energy is under 0.09, so a high one doesn't show that the real capture is slow."], "members": [{"member": "(+1/0)"}, {"member": "(-2/-3)", "note": "DD-r²SCAN's and HISS's rest on an extended curve.", "r²SCAN": 0.04}]}, {"quantity": "the classical barrier to capturing a hole, in eV, where the level is in the gap and the curves give one under 2.5", "methods_and_checks": ["DFT, in supercells of 120 to 224 sites, with the screened hybrid HSE06, r²SCAN with 1/ε∞ of exact exchange (DD-r²SCAN), the middle-range hybrid HISS and plain r²SCAN. Each has its own band edges and its own curves, along the line between the two charges' minima. A small v is a vacancy. These missed their lab check: half of 16 in HSE06 were 0.12 to 2.3 eV where the measured activation energy is under 0.09, so a high one doesn't show that the real capture is slow."], "members": [{"member": "(+1/0)", "note": "HSE06's, DD-r²SCAN's, HISS's and r²SCAN's rest on an extended curve.", "HSE06": 0.0, "DD-r²SCAN": 0.02, "HISS": 0.03, "r²SCAN": 0.03}, {"member": "(-2/-3)"}]}]}